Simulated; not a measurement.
{"formula": "K2Cd(CN)4", "space_group": "Fd-3m", "property": "the elastic constants, and the bulk, shear and Young's moduli", "method": {"name": "small strains, starting from the crystal as relaxed in revTPSS", "program": "VASP 6.6.1", "run_in": "revTPSS", "as_run": ["VASP strained the relaxed crystal, in revTPSS."], "in_general": "The cell is strained slightly along each independent direction, its atoms are relaxed, and the elastic constants are read from the stresses, in the ground state's own method and magnetic order. The moduli are Hill's means for a dense polycrystal at 0 K. They say how a perfect crystal gives at first, and nothing of when it yields or breaks. Our DFT code, VASP or ABINIT gives the forces and stresses, and our own scripts fit the constants to them. Outside our DFT code they also relax the atoms, and they correct VASP's stress for its cutoff."}, "notes": ["VASP strained the relaxed crystal, in revTPSS."], "structure": {"origin_choice": 2, "cell": {"a": 13.054}, "sites": [["K", "16c", 0, 0, 0], ["Cd", "8b", 0.375, 0.375, 0.375], ["C", "32e", 0.2766, 0.2766, 0.2766], ["N", "32e", 0.2249, 0.2249, 0.2249]], "relaxed_in": "revTPSS", "starting_structure": "a calculated one from the Materials Project"}, "values": {"bulk_modulus_in_GPa": 14, "shear_modulus_in_GPa": 3, "Young's_modulus_in_GPa": 10}, "notes_on_the_results": {"notes": ["Elastic constants in GPa (atoms relaxed under strains of about 1%): C₁₁ = 19.1, C₁₂ = 10.8, C₄₄ = 3.0.", "A polycrystal, by Hill's mean: bulk modulus 13.6 GPa, shear modulus 3.4 GPa, Young's modulus 9.5 GPa, Poisson's ratio 0.38."]}, "run_times": {"this_calculation": ["The learned potential PET-OMat, finite-difference Hessian to precondition DFT's relaxation, 3 runs (22 atoms): 12 to 15 s each on 4 vCPUs (AMD EPYC), summing to 41 s.", "VASP, revTPSS relaxation in a fixed cell for the elastic constants, 3 runs (22 atoms, 4×4×4 k-mesh): from 98 s (1 step) to 30 min (10 steps) on 16 vCPUs, summing to 55 min.", "Together these used 15 vCPU-hours."]}}